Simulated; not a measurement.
{"formula": "GdAuIn", "space_group": "P-62m", "property": "altermagnetism and spin splitting", "method": {"name": "r²SCAN", "program": "dft", "known_error": "Its classing of a given order agreed with a second analysis for all 137 antiferromagnets in our tests, so it is as sure as the calculated order and structure."}, "notes": ["The values leave out spin–orbit coupling.", "The remaining notes are on the crystal's structure and ground state.", "r²SCAN can choose the wrong magnetic order in a metal."], "values": {"is_altermagnet": false, "largest_spin_moment_within_a_sphere_μB": 7.13}, "structure": {"cell": {"a": 7.729, "c": 4.05}, "sites": [["Gd", "3f", 0.4074, 0, 0], ["Au", "1a", 0, 0, 0], ["Au", "2d", "1/3", "2/3", 0.5], ["In", "3g", 0.7427, 0, 0.5]], "relaxed_in": "r²SCAN", "starting_structure": "a measured one from the Crystallography Open Database"}, "ground_state": {"method": "r²SCAN", "program": "dft", "energy_above_hull_meV_per_atom": 0, "magnetic_order": "antiferromagnetic"}, "notes_on_the_results": {"notes": ["In the calculated order, spins are opposed in 7/9 of the Gd–Gd pairs at 4.06 Å and in none at 5.45 Å. The real crystal's pattern can be another.", "It isn't an altermagnet, since a translation takes one spin's atoms to the other's, which makes the two spins' bands the same at every k-point. None of the orders that were searched is one."]}}